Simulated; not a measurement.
{"formula": "Ag2Cr2TiS6", "space_group": "P-31m", "property": "altermagnetism and spin splitting", "method": {"name": "r²SCAN", "program": "dft", "known_error": "Its classing of a given order agreed with a second analysis for all 137 antiferromagnets in our tests, so it is as sure as the calculated order and structure."}, "notes": ["The remaining notes are on the crystal's structure and ground state.", "r²SCAN can choose the wrong magnetic order, or give one to a crystal that really has none."], "caution": "The crystal's structure or ground state is in some doubt; see the notes after the results.", "values": {"is_altermagnet": false, "largest_spin_moment_within_a_sphere_μB": 2.75}, "structure": {"cell": {"a": 6.037, "c": 6.423}, "sites": [["Ag", "2c", "1/3", "2/3", 0], ["Cr", "2d", "1/3", "2/3", 0.5], ["Ti", "1b", 0, 0, 0.5], ["S", "6k", 0.3338, 0, 0.2886]], "relaxed_in": "r²SCAN", "starting_structure": "a calculated one from the Alexandria database"}, "ground_state": {"method": "r²SCAN", "program": "dft", "energy_above_hull_meV_per_atom": 24, "magnetic_order": "antiferromagnetic"}, "notes_on_the_results": {"notes": ["In the calculated order, spins are parallel out to 6.04 Å, and opposed in all of the Cr–Cr pairs at 6.42 Å and in none at 6.97 Å. The real crystal's pattern can be another.", "It isn't an altermagnet, since a translation takes one spin's atoms to the other's, which makes the two spins' bands the same at every k-point. None of the orders that were searched is one.", "The remaining notes are on the crystal's structure and ground state.", "The crystal's relaxation began in space group C2/m with 11 atoms in the primitive cell, and ended within 0.03 Å of the higher symmetry of space group P-31m.", "Without a U, the gap in r²SCAN of a compound with moments on an open d shell can be several times too narrow."]}}